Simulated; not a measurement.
{"formula": "Bi2CuVO7", "space_group": "P-1", "property": "relaxed structure and formation energy", "method": {"name": "r²SCAN", "program": "dft", "known_error": "On oxides and halides in our tests, it missed measured formation enthalpies by 0.07 eV per atom and volumes by 1% on average. Its competing phases and elements may have used any of our builds. Put on one zero, their energies agreed within 0.13 meV per atom in nine of ten, but about one magnetic run in fifty ended in another state."}, "notes": ["A learned potential took the relaxation's first steps, and DFT finished it. No distortion of lower symmetry was looked for, except any that an order of spins or orbitals brings, so the crystal may be unstable against one.", "The values with spin–orbit coupling rest on a further run, with no atom moved. All the others leave it out. In our tests on four compounds of Pb, formation energies lay 0.12 eV per atom below measured enthalpies on average without the coupling, and 0.03 below with it.", "The hull is built from a list of measured and predicted phases of these elements, in the same method. Most of those were relaxed by a learned potential and then loosely by DFT, which in a few left the potential's cell as it was.", "In our tests the cohesive energies of 22 transition metals missed by 0.4 eV per atom on average, and a compound carries its elements' errors in proportion.", "Without spin–orbit coupling, which lowers free atoms of Tl, Pb, Bi and Po, the cohesive energy is too high.", "A label such as Bi1 counts that element's sites, in the structure's order.", "Our list of phases has no other structure of this formula, so none was compared.", "r²SCAN binds monovalent Cu in oxides too weakly against divalent Cu and the metal, by about 0.1 eV for each Cu atom in our test against measurement. So it makes Cu₂O unstable against CuO and Cu, though the real one is stable.", "r²SCAN puts Cu's and Ag's filled d levels too high, so such a compound's gap is typically 0.8 to 1.5 eV too narrow, and can close."], "caution": "Some of these results are doubtful; see the notes after them.", "values": {"formation_energy_eV_per_atom": -1.549, "energy_above_hull_meV_per_atom": 53, "cohesive_energy_eV_per_atom": 4.55, "band_gap_eV": 0.14, "gap_is_direct": false, "least_direct_gap_eV": 0.43, "density_g_per_cm3": 7.14, "volume_Å3_per_atom": 13.62, "magnetic_order": "none", "formation_energy_with_spin_orbit_eV_per_atom": -1.457, "band_gap_with_spin_orbit_eV": 0.1, "least_direct_gap_with_spin_orbit_eV": 0.43, "dimensions_of_bonding": 3, "is_polar": false, "nearest_neighbours_Å": {"V–O": 1.68, "Cu–O": 1.82, "Bi–O": 2.28}, "neighbours": {"Bi1": "8 O (7 at 2.28 to 2.66 and 1 at 3.01 Å) [1 more O at 3.44 Å]", "Bi2": "7 O (6 at 2.29 to 2.48 and 1 at 2.94 Å) [1 more O at 3.09 Å]", "Cu1": "4 O (2 at 1.82 and 2 at 1.86 Å) [CuO₄ square, angles 86 to 94°]", "Cu2": "6 O (2 at 1.86, 2 at 1.89 and 2 at 2.68 Å) [CuO₄ square, angles 86 to 94°]", "V": "4 O at 1.68 to 1.76 Å [VO₄ tetrahedron, angles 105 to 115°]", "O1": "2 Cu at 1.86 Å (149° apart) and 1 Bi at 2.29 Å", "O2 and O3": "1 V at 1.73 to 1.76 Å and 2 Bi at 2.31 to 2.48 Å", "O4": "1 V at 1.68 Å and 3 Bi (1 at 2.66, 1 at 3.01 and 1 at 3.09 Å)", "O5": "1 V at 1.69 Å, 2 Bi at 2.54 and 2.94 Å and 1 Cu at 2.68 Å", "O6 and O7": "1 Cu at 1.82 to 1.89 Å and 3 Bi at 2.28 to 2.39 Å"}, "shortest_distances_of_other_pairs_Å": {"Bi–Cu": 3.22, "Bi–V": 3.25, "Cu–V": 3.56, "Bi–Bi": 3.57, "Cu–Cu": 3.58, "V–V": 3.99}, "lowest_mixture_of_other_formulas": [{"formula": "Bi4V2O11", "space_group": "P2_1/c", "share_of_atoms": 0.386, "formation_energy_eV_per_atom": -1.881, "structure_is_from": "the Materials Project"}, {"formula": "BiCu2O4", "space_group": "I4_1/a", "share_of_atoms": 0.318, "formation_energy_eV_per_atom": -0.937, "structure_is_from": "our own calculations"}, {"formula": "BiVO4", "space_group": "I4_1/a", "share_of_atoms": 0.273, "formation_energy_eV_per_atom": -2.116, "structure_is_from": "the Materials Project"}, {"formula": "O2", "space_group": "C2/m", "share_of_atoms": 0.023, "formation_energy_eV_per_atom": -0.028, "structure_is_from": "the Materials Project"}], "energy_above_that_mixture_meV_per_atom": 53}, "structure": {"cell": {"a": 5.992, "b": 7.162, "c": 7.711, "alpha": 90.22, "beta": 107.29, "gamma": 107.52}, "sites": [["Bi", "2i", 0.4613, 0.1155, 0.7729], ["Bi", "2i", 0.4738, 0.3715, 0.2069], ["Cu", "1a", 0, 0, 0], ["Cu", "1c", 0, 0.5, 0], ["V", "2i", 0.1124, 0.7692, 0.4233], ["O", "2i", 0.0569, 0.2648, 0.064], ["O", "2i", 0.2083, 0.3084, 0.6813], ["O", "2i", 0.2091, 0.7884, 0.66], ["O", "2i", 0.2395, 0.9955, 0.3687], ["O", "2i", 0.2513, 0.6243, 0.3517], ["O", "2i", 0.3263, 0.0697, 0.022], ["O", "2i", 0.3364, 0.5957, 0.0167]], "relaxed_in": "r²SCAN", "before_relaxation": {"source": "a calculated one from the Alexandria database", "space_group": "P-1", "cell": {"a": 6.047, "b": 7.192, "c": 7.979, "alpha": 90.35, "beta": 107.22, "gamma": 107.18}, "sites": [["Bi", "2i", 0.4632, 0.1159, 0.7763], ["Bi", "2i", 0.4747, 0.3722, 0.2038], ["Cu", "1a", 0, 0, 0], ["Cu", "1c", 0, 0.5, 0], ["V", "2i", 0.1209, 0.7723, 0.4197], ["O", "2i", 0.0569, 0.2649, 0.0716], ["O", "2i", 0.2014, 0.3052, 0.6829], ["O", "2i", 0.2148, 0.7943, 0.6534], ["O", "2i", 0.2487, 0.9982, 0.3608], ["O", "2i", 0.2636, 0.625, 0.3503], ["O", "2i", 0.3285, 0.0709, 0.023], ["O", "2i", 0.3364, 0.5949, 0.0171]]}}, "notes_on_the_results": {"notes": ["With a gap as narrow as this crystal's, r²SCAN can put the wrong valley lowest, as it does in Ge.", "Through its 8 O, Bi1 shares a face with 1 Bi, edges with 4 Bi, 1 Cu and 2 V, and corners with 2 Cu and 1 V. Through its 7 O, Bi2 shares faces with 1 Bi and 1 Cu, edges with 3 Bi and 1 Cu, and corners with 1 Cu and 3 V. Through its 4 O, Cu1 shares edges with 2 Bi, and corners with 4 Bi and 2 Cu (Cu–O–Cu 149°). Through its 6 O, Cu2 shares faces with 2 Bi, edges with 2 Bi, and corners with 2 Bi, 2 Cu (Cu–O–Cu 149°) and 2 V. Through its 4 O, V shares edges with 2 Bi, and corners with 4 Bi and 1 Cu.", "The formation energy is relative to rhombohedral Bi, fcc Cu, bcc V and O₂ molecules.", "The relaxed crystal is itself among the listed phases, one from the Materials Project, and the Materials Project or the COD lists a sample in its space group. But such lists sometimes leave out a sample's hydrogen, and with so much oxygen that one may really be a hydrate or a hydroxide, so this crystal needn't have been made.", "No lower state came from starting with parallel or opposed spins.", "The band gap is indirect, from a point near k = (0.4, 0.12, 0.16) to the zone-boundary point k = (0, 0, 0.5). The least direct gap lies at a point near k = (−0.07, 0.12, 0.42). Here k is in the reciprocal axes of the conventional cell.", "Spin–orbit coupling changes the gap by at most a third, and on average narrows the direct gaps by under a third of the least one, so the bands are taken not to be inverted by it."]}, "run_times": {"relaxation_and_ground_state": ["The learned potential PET-OMat, first guess at the structure, which DFT may not use (22 atoms): 11 s on 4 vCPUs (Intel Xeon).", "r²SCAN single point, 19 runs: from 8 s (22 atoms, 48 k-points) to 40 s (44 atoms, 40 k-points, spin-polarised, light settings) on 16 vCPUs, summing to 6.2 min.", "r²SCAN relaxation (22 atoms, 75 k-points, 8 steps): 17 s on 16 vCPUs (AMD EPYC).", "r²SCAN single point with band energies, 3 runs (22 atoms, 90 k-points): from 13 s (bands at 15 k-points) to 33 s (bands at 252 k-points) on 16 vCPUs (AMD EPYC), summing to 64 s.", "r²SCAN+SOC single point with band energies, 2 runs (22 atoms, 48 k-points): 30 s (bands at 16 k-points) and 31 s (with a search for the band edges over many further k-points) on 16 vCPUs (AMD EPYC).", "Together these used 2.3 vCPU-hours."]}}